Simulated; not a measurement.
{"formula": "Zr3CoIn", "space_group": "C2/m", "property": "magnetic moments under pressure", "method": {"name": "r²SCAN, from cells of slightly less and more volume with the shape and atoms relaxed, at 0 K", "program": "dft", "known_error": "In our tests of r²SCAN on three strongly magnetic metals, the net moment's fall with pressure was within 12% of the measured one in two of them, but three times too small in YFe₂, and in 29 crystals whose d ln m/d ln V was 1 or more, another meta-GGA found no magnetic order in half, and typically differed by a factor of two in the rest."}, "notes": ["The remaining notes are on the crystal's structure and ground state.", "r²SCAN puts the magnetic metals Cr, Fe and Co too low in energy beside many of their compounds, so one that has been made can seem unstable, most of all where that element is among its competing phases.", "r²SCAN can give a metal moments that are too large, or that the real one lacks, and can choose the wrong order."], "caution": "The crystal's structure or ground state is in some doubt; see the notes after the results.", "values": {"log_moment_slope_with_log_volume": 2.98, "hydrostatic_bulk_modulus_GPa": 99.1}, "structure": {"cell": {"a": 11.138, "b": 3.312, "c": 11.375, "beta": 103.15}, "sites": [["Zr", "4i", 0.006, 0, 0.3193], ["Zr", "4i", 0.2856, 0, 0.7574], ["Zr", "4i", 0.3826, 0, 0.0753], ["Co", "4i", 0.0854, 0, 0.094], ["In", "4i", 0.3503, 0, 0.4673]], "relaxed_in": "r²SCAN", "starting_structure": "a calculated one from the Alexandria database"}, "ground_state": {"method": "r²SCAN", "program": "dft", "energy_above_hull_meV_per_atom": 113, "magnetic_order": "antiferromagnetic", "kind_of_order_is_decided_in_this_method": false}, "notes_on_the_results": {"notes": ["With 2% less and more volume (steps of 0.02 in ln V), and the shape and atoms relaxed, in the same magnetic order, the pressure changes by +2.05 and −1.91 GPa, which is a bulk modulus of 99.1 GPa. Each 1% of volume changes a by 0.49%, b by 0.35% and c by 0.17%, and the angles too.", "The integral of the spin density's size, which is 0.32 μB per atom, changes by −6.33% when squeezed and by +5.58% when stretched, so d ln m/d ln V is 2.98.", "The remaining notes are on the crystal's structure and ground state.", "The magnetic order is undecided, since the lowest states are too close to rank with confidence."]}, "run_times": {"this_property": ["r²SCAN relaxation in a fixed cell, 7 runs (20 atoms, 300 k-points, spin-polarised): from 1.9 min (5 steps) to 6.3 min (4 steps) on 16 vCPUs, summing to 27 min."]}}